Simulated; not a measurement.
{"formula": "NiIrAu", "space_group": "P4/nmm", "property": "Bader charges", "method": {"name": "r²SCAN, with Bader's analysis of the density", "program": "our DFT code", "known_error": "In our tests on over 100 crystals, our DFT code's and VASP's mean charges of an element differed by 0.01 e in the median, and by about 0.3 e at most, in perchlorates, where our DFT code's match a calculation with all the electrons."}, "notes": ["A Bader charge is not an oxidation state: in a salt it's usually smaller, and in an alloy it also counts how the atoms share the space.", "Our own script averages the atoms' charges, and gives any maximum of the density on a bond between two like atoms of a non-metal or metalloid to those atoms.", "Electrons between the atoms, as in an electride, count as an atom's unless the density has a maximum there.", "The values leave out spin–orbit coupling.", "The remaining notes are on the crystal's structure and ground state.", "r²SCAN can give a metal moments that are too large, or that the real one lacks, and can choose the wrong order."], "structure": {"origin_choice": 2, "cell": {"a": 2.735, "c": 11.349}, "sites": [["Ni", "2c", 0.25, 0.25, 0.2316], ["Ir", "2c", 0.25, 0.25, 0.9173], ["Au", "2c", 0.25, 0.25, 0.6015]], "relaxed_in": "r²SCAN", "starting_structure": "a calculated one from the Alexandria database"}, "values": {"mean_charges_e": {"Ni": 0.33, "Ir": -0.15, "Au": -0.18}, "mean_basin_volumes_Å3": {"Ni": 10.2, "Ir": 15.0, "Au": 17.2}}, "ground_state": {"method": "r²SCAN", "program": "our DFT code", "energy_above_hull_meV_per_atom": 68, "magnetic_order": "antiferromagnetic"}, "run_times": {"this_property": ["Our DFT code, r²SCAN single point with Bader charges (12 atoms, 648 k-points, spin-polarised): 42 s on 16 vCPUs (AMD EPYC)."]}}